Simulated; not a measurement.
{"formula": "AuTe2I", "space_group": "Pmma", "property": "Mössbauer parameters", "of": {"nucleus": "197Au"}, "method": {"name": "r²SCAN+rVV10", "program": "dft", "known_error": "Those of linear gold(I) were 11 to 38% too small, and those of square-planar gold(III) up to 1.9 mm/s off, most of all where the measured one is near zero."}, "notes": ["Spin–orbit coupling is left out, which can move the gradients at and beside Au, Te and I. In our tests it moved some heavy elements' by next to nothing, and Bi's in Bi₂Se₃ by over half."], "values": {"sites": {"Au": {"isomer_shift_mm_per_s": null, "quadrupole_splitting_mm_per_s": 1.94, "Vzz_1e21_V_per_m2": 17.9, "asymmetry": 0.32, "Vzz_axis": "at 89° to its shortest bond (to Te)"}}}, "structure": {"cell": {"a": 12.763, "b": 4.075, "c": 4.764}, "sites": [["Au", "2a", 0, 0, 0], ["Te", "4j", 0.0811, 0.5, 0.3036], ["I", "2e", 0.25, 0, 0.7709]], "relaxed_in": "r²SCAN+rVV10", "starting_structure": "a measured one from the Crystallography Open Database"}, "ground_state": {"method": "r²SCAN+rVV10", "program": "dft", "energy_above_hull_meV_per_atom": 0, "magnetic_order": "none"}, "notes_on_the_results": {"notes": ["The parameters are for atoms at rest. Velocities are for the γ ray of 77.3 keV. The splitting has the sign of eQVzz, for the ground level's tabulated quadrupole moment Q of +547 mb (Stone, IAEA, INDC(NDS)-0833, 2021).", "At Au the isomer shift comes out as +1.78 mm/s.", "By Löwdin's projections in the DFT code, Au's d orbitals hold 9.60 electrons, and dxy + dx²−y² − (dxz + dyz)/2 − dz² is −0.26, with z along the axis of Vzz. These counts move charge from anions to cations, so they compare only between sites with like neighbours, and to about 0.03 electron. A positive imbalance makes Vzz more positive, but uneven p orbitals, which aren't counted, often outweigh it.", "The isomer shift is against a source in Pt, from the density at the nucleus by a straight line that is fitted to the measured shifts of 12 sites. It misses those by nearly a fifth of their range, so the shift isn't given as a value.", "The remaining notes are on the crystal's structure and ground state.", "Spin–orbit coupling takes the ground state's density of states at the Fermi level from 0.08 to 0.11 per eV per atom."]}, "run_times": {"this_property": ["r²SCAN+rVV10 single point with electric field gradients (8 atoms, 1,650 k-points): 4.0 min on 4 vCPUs (Intel Xeon).", "r²SCAN+rVV10 single point with electric field gradients on a coarser k-mesh as a check (8 atoms, 792 k-points): 71 s on 4 vCPUs (Intel Xeon).", "r²SCAN+rVV10 single point (8 atoms, 378 k-points): 13 s on 16 vCPUs (AMD EPYC).", "Together these used 24 vCPU-minutes."]}}